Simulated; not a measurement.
{"formula": "Ca2AgAl7", "space_group": "P-4m2", "property": "orbital make-up of the electronic states", "method": {"name": "r²SCAN, with Löwdin's projections of the states", "program": "our DFT code", "known_error": "In our tests on 61 crystals, our DFT code and VASP agreed within 0.05 eV on a centre and 1 point on a share nine times in ten, but another choice of orbitals often changes a share by 10 to 60% of itself, and typically moves a centre by 0.1 eV, or by 0.3 for an early metal's d and 0.7 for a metal's p."}, "notes": ["Our DFT code projects the states on free atoms' orbitals, made orthogonal by Löwdin's method, and our own script averages over energy, so counts and shares are approximate.", "A shell's centre is the mean energy of the middle 80% of its filled states, over all its element's atoms, and its marks are the means around their 10% and 90% points. Its count includes its share of the bonds, so a formally empty shell has one too.", "Energies are from the Fermi level, and states are counted down to −12 eV, or −17 for Al 3p. A shell may have gaps between its marks, so its centre is a mean and needn't be a level. Weight in a distant band can pull a mark far out, and the centre too.", "Densities of states are of both spins, and are converged to about 5%, except beside narrow peaks and in dips. Those at the Fermi level are averaged over about 0.1 eV, so beside a steep edge they take in its tail.", "The rest of the states lies in shells that aren't named, such as most elements' outer s, or in no orbital, as between the atoms. Most metals' empty p shells aren't projected on, so their neighbours' counts and shares take in part of that weight.", "The empty d shell of Ca is projected on for the shares, and not for the counts.", "The d shell of Ca is wide enough to take in part of the neighbours' states, so its weight at the Fermi level can be too high."], "caution": "The crystal's structure or ground state is in some doubt; see the notes after the results.", "structure": {"cell": {"a": 4.265, "c": 11.407}, "sites": [["Ca", "2g", 0, 0.5, 0.2457], ["Ag", "1a", 0, 0, 0], ["Al", "1b", 0.5, 0.5, 0], ["Al", "1c", 0.5, 0.5, 0.5], ["Al", "1d", 0, 0, 0.5], ["Al", "2g", 0, 0.5, 0.6403], ["Al", "2g", 0, 0.5, 0.8649]], "relaxed_in": "r²SCAN", "starting_structure": "a calculated one from the Alexandria database"}, "values": {"filled_shells": {"Ag 4d": {"electrons_per_atom": 9.7, "centre_eV": -5.6, "lower_mark_eV": -6.4, "upper_mark_eV": -4.4}, "Al 3p": {"electrons_per_atom": 2.5, "centre_eV": -3.07, "lower_mark_eV": -7.0, "upper_mark_eV": -0.7}}, "states_at_the_fermi_level_per_eV_per_atom": 0.22, "mean_states_per_eV_per_atom_in_ranges_from_the_fermi_level": {"−1.5 to 0 eV": 0.38, "−0.3 to 0 eV": 0.25, "0 to 0.3 eV": 0.2, "0 to 1.5 eV": 0.36}, "shares_at_the_fermi_level_percent": {"Al 3p": 60, "Ca 3d": 22, "Ag 4d": 2, "the rest": 15}, "states_at_the_fermi_level_per_eV_per_atom_of_its_element": {"Ca 3d": 0.24, "Ag 4d": 0.051, "Al 3p": 0.19}}, "ground_state": {"method": "r²SCAN", "program": "our DFT code", "energy_above_hull_meV_per_atom": 28, "magnetic_order": "none"}, "notes_on_the_results": {"notes": ["Within 1.5 eV of the Fermi level the density of states, per eV and atom and averaged over about 0.1 eV, is highest (0.58) at +1.20 eV. Within 1.5 eV of the Fermi level it is lowest (0.20) at +0.10 eV.", "The remaining notes are on the crystal's structure and ground state.", "The crystal lies 28 meV per atom above another structure of this formula, one built by analogy with a form of Ca₂AuGa₇, in space group P4mm."]}, "run_times": {"this_property": ["Our DFT code, r²SCAN single point with density of states, 2 runs (10 atoms, 192 k-points, 1,536-point k-mesh for the density of states): 14 s each on 16 vCPUs (AMD EPYC).", "Of these, the runs added for the analysis of the shells (methods run: r²SCAN) used 3.7 vCPU-minutes.", "Of these, the runs added for the analysis of the Fermi level (methods run: r²SCAN) used 3.7 vCPU-minutes.", "A calculation may also rest on runs that weren't added for it."]}}